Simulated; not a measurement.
{"formula": "LaAl3O6", "space_group": "C2/c", "property": "Seebeck coefficient against doping and temperature", "of": {"carriers": "holes"}, "method": {"name": "Boltzmann equation at a constant relaxation time, on r²SCAN's bands with spin–orbit coupling", "program": "The DFT code and BoltzTraP2 26.3.1", "known_error": "In our only tests with gaps over 1 eV in r²SCAN, on three oxides and TiCoSb, whose gaps reach 2.2 eV, it fell short of all 14 measured coefficients, typically by a third."}, "notes": ["BoltzTraP2 interpolated the bands from 158 k-points that symmetry leaves distinct, and misses further points near the edges by about 1 meV.", "Each mass is that of one parabolic band with as many holes and the same conductivity or Seebeck coefficient.", "The values without an axis are for grains of all orientations side by side. In so low a symmetry the axes are the conductivity's principal ones, which are found anew at each doping and temperature.", "While one sign of carrier conducts, the coefficient depends on how the relaxation time changes with energy, and not on its length. The second set of values has scattering in proportion to the density of states, which in doped crystals missed measurements by more, nearly always falling short, and sometimes had the wrong sign.", "Doping only moves the Fermi level in the static crystal's bands, which is crude at 10²¹ per cm³. Phonon drag and polarons are left out, and whether the crystal can be so doped or so heated isn't calculated.", "The remaining notes are on the crystal's structure and ground state.", "The gap in r²SCAN is typically 20 to 30% too narrow, by our tests."], "caution": "Some of these results are doubtful; see the notes after them.", "structure": {"cell": {"a": 10.789, "b": 8.885, "c": 6.231, "beta": 119.05}, "sites": [["La", "4e", 0, 0.1852, 0.25], ["Al", "4e", 0, 0.8083, 0.25], ["Al", "8f", 0.2044, 0.4411, 0.1755], ["O", "8f", 0.103, 0.2842, 0.0215], ["O", "8f", 0.1097, 0.0805, 0.6807], ["O", "8f", 0.1727, 0.4292, 0.4356]], "relaxed_in": "r²SCAN", "starting_structure": "a calculated one from the Alexandria database"}, "values": {"net_doping_per_cm3": [1e+18, 1e+19, 1e+20, 1e+21], "seebeck_coefficient_microvolt_per_K": {"300 K": [653, 456, 263, 96], "600 K": [741, 543, 346, 156], "900 K": [789, 591, 393, 199]}, "seebeck_coefficient_with_scattering_by_density_of_states_microvolt_per_K": {"300 K": [579, 381, 192, 44], "600 K": [678, 480, 284, 98], "900 K": [735, 536, 339, 146]}, "seebeck_coefficient_by_axis_microvolt_per_K": {"best conducting": {"300 K": [658, 460, 268, 98], "600 K": [742, 544, 346, 155], "900 K": [785, 586, 388, 192]}, "second": {"300 K": [653, 456, 263, 89], "600 K": [735, 537, 339, 148], "900 K": [784, 586, 388, 194]}, "third": {"300 K": [624, 426, 234, 105], "600 K": [761, 564, 368, 198], "900 K": [830, 632, 435, 246]}}, "conductivity_over_relaxation_time_1e18_per_ohm_m_s": {"300 K": [0.0094, 0.094, 0.92, 7.5], "600 K": [0.0061, 0.061, 0.59, 4.9], "900 K": [0.004, 0.04, 0.4, 3.5]}, "conductivity_over_relaxation_time_by_axis_1e18_per_ohm_m_s": {"best conducting": {"300 K": [0.016, 0.16, 1.6, 13], "600 K": [0.011, 0.11, 1.0, 8.7], "900 K": [0.0069, 0.069, 0.68, 6.0]}, "second": {"300 K": [0.0098, 0.098, 0.96, 7.8], "600 K": [0.0061, 0.061, 0.6, 4.9], "900 K": [0.0039, 0.039, 0.39, 3.4]}, "third": {"300 K": [0.0025, 0.025, 0.23, 1.4], "600 K": [0.0015, 0.015, 0.15, 1.3], "900 K": [0.0012, 0.012, 0.12, 1.1]}}, "fermi_level_below_the_valence_band_top_eV": {"300 K": [-0.13, -0.07, -0.01, 0.08], "600 K": [-0.33, -0.21, -0.09, 0.04], "900 K": [-0.56, -0.39, -0.21, -0.02]}, "conductivity_mass_in_electron_masses": {"300 K": [3.0, 3.0, 3.1, 3.8], "600 K": [4.6, 4.6, 4.7, 5.7], "900 K": [7.0, 7.0, 7.1, 8.1]}, "seebeck_mass_in_electron_masses": {"300 K": [3.4, 3.5, 3.5, 3.4], "600 K": [3.4, 3.4, 3.4, 3.2], "900 K": [3.3, 3.3, 3.3, 3.2]}, "highest_power_factor_over_relaxation_time_1e10_W_per_m_K2_s": {"300 K": 8.6, "600 K": 12, "900 K": 14}, "doping_at_that_power_factor_per_cm3": {"300 K": 4e+20, "600 K": 7e+20, "900 K": 1e+21}, "seebeck_coefficient_at_that_power_factor_microvolt_per_K": {"300 K": 156, "600 K": 184, "900 K": 199}, "gap_of_these_bands_eV": 4.67}, "ground_state": {"method": "r²SCAN", "program": "dft", "energy_above_hull_meV_per_atom": 103, "magnetic_order": "none"}, "notes_on_the_results": {"notes": ["The bands have a gap of 4.68 eV, against a gap of 4.67 eV without spin–orbit coupling. r²SCAN puts empty f bands too low and filled ones too high, so these results would be unreliable if the narrow f bands of La lay near a band edge, which this calculation doesn't tell.", "Within 0.3 eV of their top, the valence bands have maxima at the zone-boundary point k = (1, 0, 0) (one valley), at Γ (one valley, 0.16 eV lower), at the zone-boundary point k = (1, 0, −0.5) (one valley, 0.18 eV lower), at the zone-boundary point k = (0, 0, 0.5) (one valley, 0.20 eV lower) and further off at other points. Here k is in the reciprocal axes of the conventional cell. Valleys with a barrier of under 15 meV between them count as one.", "The highest power factor is sought among the dopings of 10¹⁷ to 10²¹ per cm³ that give the coefficient the carriers' own sign, and leave the Fermi level within 0.5 eV of the gap. At 900 K it is still rising at one of those limits."]}, "run_times": {"this_property": ["r²SCAN+SOC single point with band energies, 3 runs (20 atoms, 36 k-points): from 59 s (bands at 40 k-points) to 2.2 min (bands at 104 k-points) on 16 vCPUs (Intel Xeon), summing to 4.6 min.", "BoltzTraP2, band interpolation and Boltzmann transport (20 atoms, 22 bands, 158 irreducible k-points): 6 s on 4 vCPUs (AMD EPYC).", "BoltzTraP2, band interpolation and search for valleys (20 atoms, 22 bands, 158 irreducible k-points): 2 s on 4 vCPUs (AMD EPYC).", "Together these used 75 vCPU-minutes."]}}